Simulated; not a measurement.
{"formula": "TaNb2Se2S4", "space_group": "P3m1", "property": "plasma frequency and Fermi velocity", "method": {"name": "r²SCAN+rVV10", "program": "The DFT code and BoltzTraP2 26.3.1", "known_error": "In our tests on 28 metals, its plasma frequencies missed the measured ones by 13% in the median and were mostly too high, most of all in the magnets Fe and FeSn, at 1.7 and 2.6 times the measured."}, "notes": ["BoltzTraP2 interpolated the bands from 920 irreducible k-points. The sums over the Fermi surface are at 300 K, without spin–orbit coupling. The plasma frequency is Drude's, unscreened. All electrons are taken to have one mean free path λ, which isn't calculated. Correlations that make electrons heavier are left out.", "These are the figures of the magnetic order that is given, and can change much with that order.", "The remaining notes are on the crystal's structure and ground state.", "r²SCAN+rVV10 can give a metal moments that are too large, or that the real one lacks, and can choose the wrong order."], "caution": "The crystal's structure or ground state is in some doubt; see the notes after the results.", "structure": {"cell": {"a": 3.38, "c": 19.284}, "sites": [["Ta", "1a", 0, 0, 0], ["Nb", "1a", 0, 0, 0.3542], ["Nb", "1b", "1/3", "2/3", 0.6712], ["Se", "1b", "1/3", "2/3", 0.0876], ["Se", "1b", "1/3", "2/3", 0.9124], ["S", "1a", 0, 0, 0.5911], ["S", "1a", 0, 0, 0.7516], ["S", "1b", "1/3", "2/3", 0.274], ["S", "1b", "1/3", "2/3", 0.4344]], "relaxed_in": "r²SCAN+rVV10", "starting_structure": "a calculated one from the Alexandria database"}, "values": {"plasma_frequency_eV": 1.84, "rms_fermi_velocity_1e5_m_per_s": 2.42, "resistivity_times_mean_free_path_1e-16_ohm_m2": 40.9, "lowest_plasma_frequency_eV": 1.16, "highest_plasma_frequency_eV": 2.09, "resistivity_times_mean_free_path_along_best_axis_1e-16_ohm_m2": 32.1, "resistivity_times_mean_free_path_along_worst_axis_1e-16_ohm_m2": 89.7, "spin_polarisation_of_current_percent": 24}, "ground_state": {"method": "r²SCAN+rVV10", "program": "dft", "energy_above_hull_meV_per_atom": 41, "magnetic_order": "ferromagnetic", "kind_of_order_is_decided_in_this_method": false}, "notes_on_the_results": {"notes": ["The plasma frequency is 2.09 eV in the ab plane and 1.16 along c, with a root mean square of 1.84.", "The resistivity times λ is 32.1 × 10⁻¹⁶ Ω m² in the ab plane and 89.7 along c, with a harmonic mean of 40.9.", "The mean plasma frequency is 1.44 eV for the majority spin and 1.13 eV for the minority spin, which add in squares. In these sums the two spins have 0.11 and 0.36 states per eV and atom, with root-mean-square velocities of 3.97 and 1.70 × 10⁵ m/s. With one relaxation time, the current's spin polarisation is 24%, in favour of the majority spin.", "The remaining notes are on the crystal's structure and ground state.", "The magnetic order is undecided, since the lowest states are too close to rank with confidence."]}, "run_times": {"this_property": ["r²SCAN+rVV10 single point with band energies, 8 runs (9 atoms, 450 k-points, spin-polarised): from 15 s (bands at 48 k-points) to 90 s (bands at 320 k-points) on 16 vCPUs, summing to 5.6 min.", "BoltzTraP2, band interpolation and Boltzmann transport, 4 runs (9 atoms, 7 bands): from 3 s (48 irreducible k-points) to 10 s (920 irreducible k-points) on 4 vCPUs (Intel Xeon), summing to 21 s.", "Together these used 92 vCPU-minutes."]}}